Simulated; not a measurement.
{"formula": "Ti2Pd4In3", "space_group": "C2/m", "property": "orbital make-up of the electronic states", "method": {"name": "r²SCAN, with Löwdin's projections of the states", "program": "our DFT code", "known_error": "In our tests on 61 crystals, our DFT code and VASP agreed within 0.05 eV on a centre and 1 point on a share nine times in ten, but another choice of orbitals often changes a share by 10 to 60% of itself, and typically moves a centre by 0.1 eV, or by 0.3 for an early metal's d and 0.7 for a metal's p."}, "notes": ["Our DFT code projects the states on free atoms' orbitals, made orthogonal by Löwdin's method, and our own script averages over energy, so counts and shares are approximate.", "A shell's centre is the mean energy of the middle 80% of its filled states, over all its element's atoms, and its marks are the means around their 10% and 90% points. Its count includes its share of the bonds, so a formally empty shell has one too.", "Energies are from the Fermi level, and states are counted down to −12 eV, or −17 for Ti 3d, In 5s and In 5p. A shell may have gaps between its marks, so its centre is a mean and needn't be a level. Weight in a distant band can pull a mark far out, and the centre too.", "Densities of states are of both spins, and are converged to about 5%, except beside narrow peaks and in dips. Those at the Fermi level are averaged over about 0.1 eV, so beside a steep edge they take in its tail.", "The rest of the states lies in shells that aren't named, such as most elements' outer s, or in no orbital, as between the atoms. Most metals' empty p shells aren't projected on, so their neighbours' counts and shares take in part of that weight.", "These states are calculated without spin–orbit coupling, which would split In 5p.", "The remaining notes are on the crystal's structure and ground state.", "r²SCAN can give a metal moments that are too large, or that the real one lacks, and can choose the wrong order."], "values": {"filled_shells": {"Ti 3d": {"electrons_per_atom": 2.7, "centre_eV": -1.9, "lower_mark_eV": -4.8, "upper_mark_eV": -0.2}, "Pd 4d": {"electrons_per_atom": 9.3, "centre_eV": -3.54, "lower_mark_eV": -4.9, "upper_mark_eV": -2.1}, "In 5s": {"electrons_per_atom": 1.1, "centre_eV": -6.43, "lower_mark_eV": -8.7, "upper_mark_eV": -1.9}, "In 5p": {"electrons_per_atom": 2.3, "centre_eV": -3.35, "lower_mark_eV": -6.6, "upper_mark_eV": -0.6}}, "states_at_the_fermi_level_per_eV_per_atom": 0.63, "mean_states_per_eV_per_atom_in_ranges_from_the_fermi_level": {"−1.5 to 0 eV": 0.55, "−0.3 to 0 eV": 0.65, "0 to 0.3 eV": 0.65, "0 to 1.5 eV": 0.92}, "shares_at_the_fermi_level_percent": {"Ti 3d": 57, "Pd 4d": 20, "In 5p": 15, "In 5s": 2, "the rest": 6}, "states_at_the_fermi_level_per_eV_per_atom_of_its_element": {"Ti 3d": 1.61, "Pd 4d": 0.28, "In 5s": 0.034, "In 5p": 0.27}}, "structure": {"cell": {"a": 18.944, "b": 4.522, "c": 7.876, "beta": 112.81}, "sites": [["Ti", "4i", 0.1007, 0, 0.7666], ["Ti", "4i", 0.389, 0, 0.7401], ["Pd", "4i", 0.0611, 0, 0.3807], ["Pd", "4i", 0.1831, 0, 0.1929], ["Pd", "4i", 0.3498, 0, 0.3731], ["Pd", "4i", 0.4599, 0, 0.1322], ["In", "2a", 0, 0, 0], ["In", "2d", 0, 0.5, 0.5], ["In", "4i", 0.2178, 0, 0.5721], ["In", "4i", 0.3003, 0, 0.9961]], "relaxed_in": "r²SCAN", "starting_structure": "a calculated one from the Alexandria database"}, "ground_state": {"method": "r²SCAN", "program": "our DFT code", "energy_above_hull_meV_per_atom": 84, "magnetic_order": "ferromagnetic"}, "notes_on_the_results": {"notes": ["Within 1.5 eV of the Fermi level the density of states, per eV and atom and averaged over about 0.1 eV, is highest (1.23) at +0.90 eV. Within 1.5 eV of the Fermi level it is lowest (0.38) at the lower end of that range.", "The remaining notes are on the crystal's structure and ground state.", "The crystal's relaxation began in space group P-3m1 with 9 atoms in the primitive cell, and didn't keep that symmetry."]}, "run_times": {"this_property": ["Our DFT code, r²SCAN single point with density of states (36 atoms, 8×8×8 k-mesh, 15×15×15 k-mesh for the density of states, spin-polarised): 82 min on 32 vCPUs (Intel Xeon)."]}}